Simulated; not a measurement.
{"formula": "AgCdInS3", "space_group": "Cm", "property": "point defect", "of": {"defect": "Sn on In's site"}, "method": {"name": "HSE06 supercell at one k-point, with the atoms held where r²SCAN+rVV10 left them after a search in PBEsol, and corrected for its size", "program": "VASP 6.6.1, with our DFT code for the band gap and the permittivities, and pydefect 0.10.1 for the correction"}, "notes": ["Charges from +1 to −1 were calculated, in a supercell of 48 atoms whose images lie 10.0 Å apart. There, at one mean-value k-point, away from Γ, VASP relaxed eleven defect structures with PBEsol, and then, with r²SCAN+rVV10, the best at each charge that the defect held. A relaxation stops, often at its first step in the second functional, once it is predicted to gain under 4 meV more in the first or 8 meV in the second, and that gain is counted. One that runs out of steps may have up to 50 meV left. The size correction (after Kumagai and Oba) uses a static permittivity of 9.2 to 10.3 by axis.", "Only the nearest neighbours are listed, so longer bonds may be left out.", "A shallow level's depth isn't the hybrid's own, since the model takes its mass and permittivity from the study in r²SCAN.", "The remaining notes are on the crystal's structure and ground state.", "r²SCAN+rVV10 puts Cu's and Ag's filled d levels too high, so such a compound's gap is typically 0.6 to 1.1 eV too narrow, and can close."], "structure": {"cell": {"a": 13.647, "b": 4.076, "c": 5.87, "beta": 115.59}, "sites": [["Ag", "2a", 0, 0, 0], ["Cd", "2a", 0.3358, 0, 0.3373], ["In", "2a", 0.6627, 0, 0.6511], ["S", "2a", 0.167, 0, 0.9073], ["S", "2a", 0.5004, 0, 0.2547], ["S", "2a", 0.829, 0, 0.5848]], "relaxed_in": "r²SCAN+rVV10", "starting_structure": "a calculated one, made by putting other elements into a structure from the Materials Project or the Crystallography Open Database and relaxing it with the learned potential PET-OMat"}, "values": {"host_band_gap_eV": 1.25, "stable_charges": [1, 0], "further_charges_may_be_stable": true, "transition_levels": [{"charges": "+1/0", "above_valence_band_eV": 1.23, "below_conduction_band_eV": 0.02, "kind": "shallow donor"}]}, "ground_state": {"method": "r²SCAN+rVV10", "program": "our DFT code", "energy_above_hull_meV_per_atom": 20, "magnetic_order": "none"}, "notes_on_the_results": {"notes": ["VASP then ran HSE06 on four of the defect's structures and on the perfect cell, with the atoms held. Those are the states that were stable in r²SCAN or might become so, and the hybrid hasn't tested any other charge. The valence-band top is the perfect cell's highest level, moved by r²SCAN's step from its k-point to the true top, and the gap of 1.3 eV is HSE06's by our DFT code.", "As the Fermi level rises through the gap, the defect's charge goes from +1 to 0. (+1/0) is shallow: no deeper state of its electron was found, and a hydrogen-like model with a calculated band mass of 0.15 free-electron masses binds it by roughly 0.022 eV. No negative state was found to be stable in the gap (but no starting structure put a second electron into the first one's distortion).", "Counting from the valence-band top, the study from r²SCAN+rVV10's energies, in the same gap, has (+1/0) at 1.12 eV. That study's energy at a charge of 0 isn't plain r²SCAN's, whose self-interaction tends to spread a carrier. The trapped electron's energy is taken from its orbital, as calculated in the same structure without that carrier. Not all of that study's levels are settled.", "At a charge of +1, it has 4 S at 2.38 to 2.47 Å, where In had 4 S at 2.42 to 2.52 Å."], "on_the_method": {"known_error": "Twenty donors' levels were 0.13 eV from measured ones on average, but the eight deeper than 0.1 eV were 0.3 off and the worst 1.2."}}, "run_times": {"this_property": ["Our DFT code, r²SCAN single point, 2 runs (6 atoms): 6 s (64 k-points) and 18 s (243 k-points) on 4 vCPUs (Intel Xeon).", "Our DFT code, r²SCAN single point with band energies, 2 runs (6 atoms, 144 k-points): 10 s (bands at 10 k-points) and 29 s (bands at 283 k-points) on 4 vCPUs (Intel Xeon).", "Our DFT code, HSE06 single point with band energies (6 atoms, 135 k-points, bands at 1 k-point): 2.4 min on 16 vCPUs (Intel Xeon).", "Our DFT code, r²SCAN single point with band energies (6 atoms, 135 k-points, bands at 4 k-points): 5 s on 4 vCPUs (Intel Xeon 6975P-C).", "Our DFT code, r²SCAN DFPT Γ-point phonons, permittivity and Born charges with their ground state (6 atoms, 243 k-points, further k-points of its own for the field's response): 7 s on one H100 GPU.", "pydefect, finite-size charge corrections, 17 runs: 2 to 3 s each on 4 vCPUs, summing to 44 s.", "Its runs, timed or not, include those on the perfect crystal, and the semilocal search for the defect's structures."]}}